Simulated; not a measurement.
{"formula": "LuTaO4", "space_group": "P2/c", "property": "doping limits", "method": {"name": "r²SCAN supercells of the charged native defects, at one k-point, corrected for their size, and set against HSE06's band edges", "program": "VASP 6.6.1, with our DFT code for the band edges and the permittivity, and pydefect 0.10.1 for the correction", "known_error": "Where two crystals' limits differed by 0.75 eV or more, the one with the lower value had reached the higher measured carrier density in 26 of 26 p-type pairs, mostly against three oxides, and 36 of 47 n-type ones, and in wide gaps the limits can be too hopeful by 0.7 eV or more."}, "notes": ["The limits are from vacancies of Lu, Ta and O; interstitial Lu, Ta and O; the antisites O on Lu, O on Ta, Lu on O, Ta on O, Ta on Lu and Lu on Ta. Net charges are in brackets, with any spin. With its electrons paired, each is taken at its usual charges, or, if it has none, at growing charges of both signs, up to one that is too great for it, and beyond 4 only as far as its ions' full charges lead. Unpaired electrons are tried where one of those states has a level for them. A listed state needn't be the defect's stable one anywhere in the gap, and at a high charge may include carriers that the host traps beside it. The supercell has 96 atoms, and its images lie 10.9 Å apart. There, at one mean-value k-point, away from Γ, VASP relaxed 95 defect structures with PBEsol, and then, with r²SCAN, each defect's best at each charge that it held. A relaxation stops, often at its first step in the second functional, once it is predicted to gain under 4 meV more in the first or 8 meV in the second, and that gain is counted. One that runs out of steps may have up to 50 meV left. The size correction (after Kumagai and Oba) uses a static permittivity of 14 to 26 by axis.", "A limit is the Fermi level at which the first of these native defects costs nothing, and says nothing of whether a dopant dissolves or is shallow.", "The remaining notes are on the crystal's structure and ground state.", "In a wide-gap oxide of Ti, V, Nb, Ta, Mo or W, the gap in r²SCAN is typically 0 to 15% below the measured edge of absorption, by our tests.", "With spin–orbit coupling a gap in r²SCAN is usually too narrow, so it needn't be nearer the real one than the gap without."], "caution": "Some of these results are doubtful; see the notes after them.", "structure": {"cell": {"a": 5.054, "b": 5.426, "c": 5.232, "beta": 96.04}, "sites": [["Lu", "2e", 0, 0.231, 0.25], ["Ta", "2f", 0.5, 0.6968, 0.25], ["O", "4g", 0.2476, 0.0832, 0.595], ["O", "4g", 0.2669, 0.4328, -0.001]], "relaxed_in": "r²SCAN", "starting_structure": "a calculated one from the Materials Project"}, "values": {"host_band_gap_eV": 5.75, "p_type_limit_above_valence_band_eV": 1.26, "n_type_limit_below_conduction_band_eV": 0.5, "growth_for_these_limits": "the best for each doping", "are_only_lower_bounds": true}, "ground_state": {"method": "r²SCAN", "program": "our DFT code", "energy_above_hull_meV_per_atom": 0, "magnetic_order": "none"}, "notes_on_the_results": {"notes": ["Aligned by the mean electrostatic potential, HSE06's valence-band top lies 0.74 eV below r²SCAN's, and its conduction-band bottom 0.40 eV above r²SCAN's, whose gap is 4.61 eV with the supercell's settings. These values leave out spin–orbit coupling, which narrows the ground state's gap by 0.10 eV. HSE06 can make a gap this wide too narrow, and both limits too hopeful. In our tests the limits were up to 0.7 eV too hopeful in main-group oxides and nitrides, and the gaps fell shortest in salts, while those of titanates and a tantalate were about right. The chemical potentials are bounded by the crystal's competing phases, calculated in our DFT code with r²SCAN at 0 K, and by O₂ at 1000 K and 1 bar, with free energies from CODATA and the NIST-JANAF tables. Any lower form of its own formula is ignored.", "p-type limit: 1.26 eV, counted from the valence-band top into the gap. With the Fermi level there, Ta on Lu (2+) costs nothing. This is in the growth that favours p-type doping most, with chemical potentials, counted from the elements at 0 K, of −8.00 eV for Lu, −8.75 eV for Ta and −1.10 eV for O, in equilibrium with O₂ gas at 1000 K and 1 bar and solid Lu₂O₃ from the Materials Project.", "In that growth, with the Fermi level at the valence-band top, the formation energies, in the order in which the donors would pin it, are −2.53 eV for Ta on Lu (2+), −2.42 eV for the O vacancy (2+), −4.03 eV for interstitial Ta (5+), −4.59 eV for Ta on O (7+), −2.05 eV for Lu on O (5+), −1.02 eV for interstitial Lu (3+), −1.01 eV for interstitial Ta (4+, spin 1/2), −1.41 eV for Ta on O (6+, spin 1/2), 1.08 eV for Lu on O (4+, spin 1/2), 2.12 eV for Ta on O (5+), 4.50 eV for Ta on O (4+, spin 3/2), 4.58 eV for Lu on O (3+), 3.07 eV for interstitial Lu (2+, spin 1/2), 1.55 eV for Ta on Lu (+, spin 1/2), 2.16 eV for the O vacancy (+, spin 1/2), 7.44 eV for Ta on O (3+, spin 1), 8.89 eV for Lu on O (2+, spin 1/2), 11.07 eV for Ta on O (2+, spin 1/2), 7.08 eV for O on Ta (+, spin 1), 8.69 eV for O on Lu (+), 13.34 eV for Lu on O (+, spin 1) and 15.25 eV for Ta on O (+). Ta on Lu (2+) has 8 O at 2.02 to 2.50 Å, where Lu had 8 O at 2.23 to 2.54 Å.", "n-type limit: 0.50 eV, counted from the conduction-band bottom into the gap. With the Fermi level there, the Lu vacancy (3−) and Lu on Ta (2−) cost nothing. This is in the growth that favours n-type doping most, with chemical potentials, counted from the elements at 0 K, of −3.47 eV for Lu, 0.00 eV for Ta and −4.42 eV for O, in equilibrium with elemental Ta.", "In that growth, with the Fermi level at the conduction-band bottom, the formation energies, in the order in which the acceptors would pin it, are −1.50 eV for the Lu vacancy (3−), −1.00 eV for Lu on Ta (2−), −1.15 eV for the Ta vacancy (5−), −0.35 eV for interstitial O (2−), −0.46 eV for O on Lu (5−), −0.14 eV for O on Ta (7−), 2.46 eV for O on Ta (6−, spin 1/2), 1.84 eV for O on Lu (4−, spin 1/2), 2.26 eV for the Ta vacancy (4−, spin 1/2), 4.61 eV for O on Ta (5−), 4.61 eV for O on Lu (3−), 7.28 eV for O on Ta (4−, spin 1/2), 3.76 eV for the Lu vacancy (2−, spin 1/2), 6.62 eV for Ta on O (3−), 2.99 eV for interstitial O (−, spin 1/2), 9.07 eV for Lu on O (3−), 9.34 eV for O on Ta (3−), 3.28 eV for Lu on Ta (−, spin 1/2), 6.88 eV for Ta on O (2−, spin 1/2), 7.62 eV for O on Lu (2−, spin 1/2), 9.20 eV for Lu on O (2−, spin 1/2), 12.06 eV for O on Ta (2−, spin 1/2), 6.95 eV for Ta on O (−), 9.64 eV for Lu on O (−), 11.37 eV for O on Lu (−) and 16.03 eV for O on Ta (−). Around the Lu vacancy (3−), its 8 nearest O (at first 2.23 to 2.54 Å away) move about 0.2 Å outwards.", "O on Lu (3+), O on Lu (2+), O on Ta (3+) and O on Ta (2+) are left out, since each doesn't hold that charge here, and takes electrons from the valence band or from distant atoms. Whether a defect holds a charge was tested only in PBEsol or r²SCAN, so a state that is left out might be held with the Fermi level between r²SCAN's band edge and HSE06's. A hole or an electron in a wide orbital that is made of a band's own states is taken to move with that band's edge from r²SCAN to HSE06. The formation energies above include that change, which is 1.48 eV for O on Lu (+) and 0.74 eV for the Lu vacancy (2−, spin 1/2).", "A self-trapped electron in the perfect crystal, which isn't counted here, costs nothing with the Fermi level 0.53 eV below the conduction-band bottom, so by this method it pins the Fermi level there first."]}, "run_times": {"this_property": ["Our DFT code, r²SCAN single point (12 atoms, 72 k-points): 11 s on 4 vCPUs (Intel Xeon).", "Our DFT code, HSE06 single point with band energies (12 atoms, 40 k-points, bands at 5 k-points): 46 s on 16 vCPUs (AMD EPYC).", "Our DFT code, r²SCAN single point with band energies (12 atoms, 126 k-points, bands at 4 k-points): 14 s on 4 vCPUs (Intel Xeon Platinum 8259CL).", "Our DFT code, r²SCAN DFPT Γ-point phonons, permittivity and Born charges with their ground state (12 atoms, 72 k-points, further k-points of its own for the field's response): 4 s on one H100 GPU.", "pydefect, finite-size charge corrections, 149 runs: 2 to 4 s each on 4 vCPUs, summing to 6.2 min.", "Its runs, timed or not, include those on the perfect crystal, and any on an element, but not those behind its hull of competing phases."]}}